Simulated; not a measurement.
{"formula": "Ir2Si", "space_group": "Pnma", "property": "dilute substitutional solute", "of": {"solute": "As"}, "method": {"name": "r²SCAN supercell, relaxed in a fixed cell and corrected for its strain", "program": "dft", "known_error": "In pure non-magnetic metals, plain r²SCAN missed 22 measured heats of solution by 0.13 eV on average and up to 0.5, 32 changes of volume by 0.6 Å³ and up to 3.8, with transition metals' the worst, and 18 bindings with a vacancy by 0.07 eV and up to 0.2, and all three heats at saturation were 0.3 to 0.7 eV too high; no compound was checked."}, "notes": ["One atom of As took the place of one of Si or Ir in a supercell of 48 atoms that repeats every 9.3 Å, and the atoms were relaxed in the fixed cell. Each of three unlike sites was calculated.", "An element's sites are numbered in the order in which the structure lists them.", "The values leave out spin–orbit coupling.", "The remaining notes are on the crystal's structure and ground state.", "A real form can lie above another if it is made at high pressure or temperature. DFT can also misrank two forms, as r²SCAN puts rutile above anatase, and hcp Co above bcc."], "caution": "The crystal's structure or ground state is in some doubt; see the notes after the results.", "structure": {"cell": {"a": 5.281, "b": 3.985, "c": 7.669}, "sites": [["Ir", "4c", 0.0232, 0.25, 0.2], ["Ir", "4c", 0.1603, 0.25, 0.574], ["Si", "4c", 0.2063, 0.25, 0.8989]], "relaxed_in": "r²SCAN", "starting_structure": "a calculated one from the Materials Project"}, "values": {"replaces": "Si", "heat_of_solution_from_its_element_eV": 0.33, "chemical_potential_of_the_replaced_atom_for_that_heat_from_its_element_eV": -1.7, "heat_of_solution_at_saturation_eV": 1.16, "change_of_volume_Å3_per_solute_atom": 3.2}, "ground_state": {"method": "r²SCAN", "program": "dft", "energy_above_hull_meV_per_atom": 75, "magnetic_order": "none"}, "notes_on_the_results": {"notes": ["Its heat of solution on Si is 0.33 eV, counted from black As (space group Cmce, not its usual form). By these energies the host lies above a mixture of other phases, and so can't grow in equilibrium. The conditions that those would set stand in for its growth, with a chemical potential, counted from the element at 0 K, of −1.70 eV for Si. The heat would be 2.07 eV on Ir1 and 2.64 eV on Ir2. At saturation the heat on Si is 1.16 eV, with chemical potentials, counted from the elements at 0 K, of −0.83 eV for As and −1.70 eV for Si, in equilibrium with elemental Ir, solid Ir₃Si₂ (structure by analogy) and solid IrAs₂ from the Materials Project. That heat depends on how stable solid Ir₃Si₂ really is, for which only a predicted structure was used. The higher the heat at saturation, the less dissolves. The host lies 75 meV per atom above its competing phases of other formulas, and is taken as level with them for the chemical potentials, which is a convention: setting them by the host and some of those phases could move a heat by many times that much.", "With the As on Si, relaxing moves the nearest atoms: 7 Ir by 0.02 Å outwards on average. The As stays on the site, and as nearest neighbours has 7 Ir at 2.42 to 2.55 Å. By the cell's stress and the host's bulk modulus, each atom of As would swell the crystal by 3.2 Å³, or 24% of a mean atom's volume. For the fixed cell's strain, 0.01 eV has been taken off its energy there. This state has no moments, and no run started with one on the solute.", "On Ir1 the As would change the volume by +5.3 Å³, and has 8 Ir at 2.43 to 3.17 Å and 5 Si at 2.70 to 2.79 Å. On Ir2 it would change the volume by +4.9 Å³, and has 5 Si at 2.62 to 2.98 Å and 8 Ir at 2.64 to 2.88 Å.", "No site between the atoms was calculated. Each cell was relaxed again after the As had been pushed 0.3 Å off its place, so that no symmetry could hold it. That gained no more than 0.02 eV. A lower form may still have been missed. Zero-point motion and the entropy of vibrations are left out.", "The remaining notes are on the crystal's structure and ground state.", "Another structure of this formula, one from Alexandria in space group Fm-3m, lies 43 meV per atom below the crystal."]}, "run_times": {"this_property": ["Choice of a supercell: 2 s on 16 vCPUs (Intel Xeon).", "r²SCAN single point (12 atoms, 1,024 k-points): 44 s on 4 vCPUs (Intel Xeon Platinum 8175M).", "r²SCAN single point, 8 runs: from 14 s (12 atoms, 1,024 k-points) to 2.9 min (48 atoms, 256 k-points) on 16 vCPUs, summing to 11 min.", "r²SCAN relaxation in a fixed cell, 9 runs (48 atoms, 3×3×3 k-mesh): from 34 s (5 steps) to 77 s (6 steps) on 16 vCPUs, summing to 7.9 min.", "Together these used 5.1 vCPU-hours.", "Its runs, timed or not, include those on the perfect crystal, but not any shared ones behind its elements' energies and its competing phases."]}}